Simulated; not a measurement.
{"formula": "Gd5Mo2O12", "space_group": "P1", "property": "dielectric response", "method": {"name": "r²SCAN+U (U = 2.7 eV on Mo) finite displacements for the vibrations and the Born charges, by forces and Berry phases, and HSE06 perturbation theory for the electronic permittivity, at 0 K, in its magnetic order", "program": "dft", "known_error": "In our tests of this method on magnetic insulators in which HSE06 gave a value, most of them with a U, the electronic permittivity was typically 5% from the measured one (12 crystals, whose mean errors reached 10%), and the static one typically 7% (15, many measured at room temperature, whose mean errors reached 21%), but no tested crystal had a moment on a 4d or 5d metal."}, "notes": ["Perturbation theory here doesn't take r²SCAN with spin, so the electronic permittivity is HSE06's, on the same structure.", "The indices and the reflectance, at normal incidence, hold well below the gap and above the vibrations, and the polarisability is by Clausius and Mossotti's relation. A single permittivity is a mean over directions, and the single index and the reflectance follow from the mean electronic permittivity. The principal indices are listed lowest first, and the birefringence is their spread.", "Tensors have x along a and y in the plane of a and b, and a Born tensor is that of the atom at its site's listed position, with a row for each direction of the field. An element's sites are numbered in the structure's order.", "The listed frequencies are harmonic, at Γ and transverse, with each degenerate set given once. Stability away from Γ wasn't calculated.", "The static permittivity is for a cell that keeps its shape, so it leaves out any part from a piezoelectric strain.", "The remaining notes are on the crystal's structure and ground state.", "The gap in r²SCAN+U may be too narrow, but a U on Mo or W can also open a gap in a crystal that is really a metal.", "r²SCAN+U can choose the wrong magnetic order, or give one to a crystal that really has none.", "With a U, an order of the d orbitals can distort a crystal far more than it really does."], "caution": "Some of these results are doubtful; see the notes after them.", "values": {"static_permittivity": 16.7, "electronic_permittivity": 4.6, "ionic_permittivity": 12.1, "refractive_index": 2.14, "principal_refractive_indices": [1.986, 2.131, 2.306], "birefringence": 0.32, "reflectance_below_the_gap": 0.133, "electronic_polarisability_Å3_per_formula_unit": 34.1, "static_permittivity_tensor": [[18.7, -0.2, 0.5], [-0.2, 17.2, 1.0], [0.5, 1.0, 14.1]], "electronic_permittivity_tensor": [[5.32, 0, 0.01], [0, 4.49, 0.16], [0.01, 0.16, 3.99]], "born_charges_e": [{"site": "Gd1", "mean": 3.77, "tensor": [[3.92, -0.04, 0.02], [-0.13, 3.34, 0.53], [0.04, 0.09, 4.04]]}, {"site": "Gd2", "mean": 4.09, "tensor": [[3.75, 0.17, -0.02], [-0.04, 4.69, -0.47], [-0.07, -0.2, 3.83]]}, {"site": "Gd3", "mean": 4.46, "tensor": [[3.6, -0.03, 0.11], [0.01, 4.91, 0], [0, -0.01, 4.88]]}, {"site": "Gd4", "mean": 3.79, "tensor": [[3.88, 0.01, -0.07], [0.15, 3.39, 0.56], [-0.01, 0.18, 4.09]]}, {"site": "Gd5", "mean": 4.07, "tensor": [[3.8, -0.1, -0.01], [0, 4.6, -0.46], [0.09, -0.22, 3.82]]}, {"site": "Mo1", "mean": 5.51, "tensor": [[6.43, 0, -0.01], [-0.07, 6.31, 0.78], [0.22, 0.99, 3.78]]}, {"site": "Mo2", "mean": 3.98, "tensor": [[3.93, -0.24, 0.71], [-0.22, 5.1, 0.7], [0.52, 0.86, 2.9]]}, {"site": "O1", "mean": -2.59, "tensor": [[-2.78, 0.22, 0.13], [0.13, -2.5, -0.11], [0.13, 0.03, -2.48]]}, {"site": "O2", "mean": -2.54, "tensor": [[-1.88, 0.36, 0.1], [0.02, -3.92, -0.69], [-0.05, -0.75, -1.83]]}, {"site": "O3", "mean": -1.9, "tensor": [[-1.38, 0.01, -0.04], [0.11, -1.2, 0.71], [-0.33, 0.68, -3.13]]}, {"site": "O4", "mean": -1.92, "tensor": [[-1.55, 0.09, -0.26], [0.05, -1.28, 0.6], [-0.12, 0.59, -2.94]]}, {"site": "O5", "mean": -2.57, "tensor": [[-2.82, 0.18, 0.16], [0.07, -2.44, -0.09], [0.1, 0.1, -2.46]]}, {"site": "O6", "mean": -2.55, "tensor": [[-2.02, 0.32, -0.11], [-0.23, -3.63, -0.41], [-0.22, -0.65, -2.0]]}, {"site": "O7", "mean": -2.58, "tensor": [[-2.81, -0.19, -0.16], [-0.08, -2.46, -0.09], [-0.1, 0.06, -2.48]]}, {"site": "O8", "mean": -2.54, "tensor": [[-2.03, -0.2, -0.2], [0.34, -3.54, -0.62], [0, -0.67, -2.06]]}, {"site": "O9", "mean": -2.67, "tensor": [[-3.71, 0.06, -0.04], [0.01, -2.49, -0.07], [0.01, -0.14, -1.8]]}, {"site": "O10", "mean": -2.65, "tensor": [[-3.66, -0.02, -0.06], [0.02, -2.48, -0.05], [-0.09, -0.11, -1.83]]}, {"site": "O11", "mean": -2.55, "tensor": [[-1.89, -0.36, -0.12], [0.02, -3.87, -0.74], [-0.05, -0.89, -1.89]]}, {"site": "O12", "mean": -2.59, "tensor": [[-2.78, -0.23, -0.13], [-0.16, -2.53, -0.08], [-0.09, 0.05, -2.44]]}], "infrared_active_frequencies_cm-1": [84, 94, 104, 106, 116, 119, 129, 133, 136, 139, 162, 168, 172, 181, 184, 204, 207, 223, 231, 246, 274, 279, 284, 294, 298, 303, 316, 319, 326, 332, 350, 361, 367, 378, 386, 393, 410, 411, 442, 448, 451, 453, 465, 471, 482, 496, 532, 549, 576, 621, 630, 686, 704, 766], "permittivity_that_each_adds": [0.11, 0.19, 0.0, 0.07, 0.1, 0.3, 0.01, 0.1, 0.05, 0.04, 0.11, 0.18, 0.04, 0.27, 1.05, 0.22, 1.03, 0.16, 0.0, 0.41, 0.2, 0.21, 2.18, 0.07, 1.1, 0.1, 0.51, 0.8, 0.06, 0.03, 0.01, 0.02, 0.01, 0.63, 0.03, 0.15, 0.06, 0.34, 0.0, 0.03, 0.08, 0.07, 0.09, 0.23, 0.0, 0.0, 0.0, 0.17, 0.0, 0.21, 0.05, 0.17, 0.02, 0.0], "other_optical_frequencies_cm-1": [], "highest_polar_longitudinal_frequency_cm-1": 768}, "structure": {"cell": {"a": 5.845, "b": 6.864, "c": 7.565, "alpha": 106.05, "beta": 90.11, "gamma": 115.11}, "sites": [["Gd", "1a", 0, 0, 0], ["Gd", "1a", 0.0005, 0.9864, 0.4656], ["Gd", "1a", 0.3074, 0.6113, 0.1365], ["Gd", "1a", 0.6128, 0.2226, 0.2793], ["Gd", "1a", 0.6225, 0.2349, 0.8144], ["Mo", "1a", 0.0944, 0.6101, 0.6397], ["Mo", "1a", 0.5468, 0.6109, 0.6338], ["O", "1a", 0.2115, 0.9195, 0.2139], ["O", "1a", 0.214, 0.9248, 0.7174], ["O", "1a", 0.3116, 0.6107, 0.8372], ["O", "1a", 0.3201, 0.6096, 0.4409], ["O", "1a", 0.4036, 0.2975, 0.06], ["O", "1a", 0.4081, 0.2777, 0.5603], ["O", "1a", 0.7171, 0.9235, 0.2169], ["O", "1a", 0.7402, 0.9443, 0.7242], ["O", "1a", 0.8172, 0.6109, 0.8151], ["O", "1a", 0.8228, 0.6109, 0.4552], ["O", "1a", 0.8991, 0.2955, 0.5571], ["O", "1a", 0.9042, 0.3044, 0.0663]], "relaxed_in": "r²SCAN+U (U = 2.7 eV on Mo)", "starting_structure": "a guess, made by putting other elements into another crystal's structure, and relaxing or resizing it with learned potentials"}, "ground_state": {"method": "r²SCAN+U", "program": "dft", "energy_above_hull_meV_per_atom": 0, "magnetic_order": "ferrimagnetic", "kind_of_order_is_decided_in_this_method": false}, "notes_on_the_results": {"notes": ["Of the 12.1 that the ions add to the mean permittivity, 2.18 comes from the vibration at 284 cm⁻¹ (kinetic energy 78% O and 14% Mo), 1.10 from that at 298 cm⁻¹ (83% O and 12% Mo) and 1.05 from that at 184 cm⁻¹ (55% Gd, 24% O and 21% Mo). The lowest vibration that adds 0.1 or more is at 84 cm⁻¹ (51% Mo, 36% Gd and 14% O), and adds 0.11. The polar vibrations' mean frequency, weighted by what each adds and taken over inverse squares, is 222 cm⁻¹.", "The lowest optical vibration's kinetic energy is 51% Mo, 36% Gd and 14% O, and the highest one's 100% O.", "Where the gap without exact exchange is narrow or closed, as it is here, HSE06's electronic permittivity can be far off.", "For comparison, the crystal was relaxed again and calculated wholly in PBEsol, with a U of 4.38 eV on Mo. Its volume there is 1.8% smaller. Its gap on the k-mesh is then 1.44 eV. That gives a mean electronic permittivity of 5.34 and a static one of 17.9, with the lowest vibration at 81 cm⁻¹. That relaxation, and any run in PBEsol with phonons or Berry phases, count in this record's times, but not in its values.", "The remaining notes are on the crystal's structure and ground state.", "The crystal's structure is within 0.1 Å of space group C2.", "The crystal's relaxation began in space group C2/m with 19 atoms in the primitive cell, and didn't keep that symmetry.", "The magnetic order is undecided, since the lowest states are too close to rank with confidence.", "Against the structure on which the magnetic orders were first compared, the lowest one's relaxation strains the crystal by up to 3.3% and shifts atoms by up to 0.13 Å.", "A U works against bonds between atoms of Mo or W, and favours moments in their place. In this crystal, atoms of Mo or W have moments, and their polyhedra share edges or faces. Not all such neighbours really bond. But if these do, their moments, their couplings and the gap may be false, and a form with shorter bonds may be more stable. An oxide may also seem much more stable than it is: of 36 with such moments, the U lowered the energy above the hull in 28, and by over 100 meV per atom in 11."]}, "run_times": {"this_property": ["r²SCAN+U finite-difference Γ-point phonons with their ground state (19 atoms, 60 k-points, spin-polarised): 33 min on 16 vCPUs (AMD EPYC).", "r²SCAN+U single point with Berry-phase polarisation, 115 runs (19 atoms, 100 k-points, spin-polarised): 33 to 96 s each on 16 vCPUs, summing to 94 min.", "HSE06 single point (19 atoms, 18 k-points, spin-polarised): 5.7 min on 16 vCPUs (AMD EPYC).", "HSE06 DFPT permittivity and Born charges with their ground state (19 atoms, 18 k-points, further k-points of its own for the field's response, spin-polarised): 8.6 min on 32 vCPUs (AMD EPYC).", "PBEsol+U single point, 4 runs (19 atoms, spin-polarised): from 21 s (24 k-points, light settings) to 53 s (48 k-points) on 4 vCPUs (AMD EPYC), summing to 2.4 min.", "PBEsol+U single point (19 atoms, 160 k-points, spin-polarised): 50 s on 16 vCPUs (AMD EPYC).", "PBEsol+U search for the lowest filling of the orbitals, 2 runs (19 atoms, 12 k-points, spin-polarised, light settings): 56 s to 3.6 min each on 4 vCPUs (AMD EPYC).", "PBEsol+U relaxation (19 atoms, 48 k-points, spin-polarised, 8 steps): 40 s on 16 vCPUs (AMD EPYC).", "PBEsol+U single point with band energies, 3 runs (19 atoms, 160 k-points, spin-polarised): from 39 s (bands at 15 k-points) to 65 s (bands at 156 k-points) on 16 vCPUs (AMD EPYC), summing to 2.6 min.", "PBEsol+U DFPT Γ-point phonons, permittivity and Born charges with their ground state (19 atoms, 60 k-points, further k-points of its own for the field's response, spin-polarised): 5.8 min on 16 vCPUs (AMD EPYC).", "Together these used 43 vCPU-hours."]}}